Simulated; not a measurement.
{"formula": "ZnMnSnF6", "space_group": "P-31c", "property": "Mössbauer parameters", "of": {"nucleus": "119Sn"}, "method": {"name": "r²SCAN", "program": "dft", "known_error": "In our tests its isomer shifts missed 27 measured ones by 0.12 mm/s on average, and its splittings were typically a quarter off, and too large for tin(II)."}, "notes": ["Those differ slightly, which adds to the error of any difference between the runs, and can by itself fail a check.", "The parameters are for atoms at rest. Velocities are for the γ ray of 23.87 keV. They are calculated without the U, on the structure and in the magnetic order that r²SCAN+U gave. The splitting has the sign of eQVzz, for the excited level's tabulated quadrupole moment Q of −132 mb (Stone, IAEA, INDC(NDS)-0833, 2021).", "The hyperfine field rests on the calculated magnetic order, leaves out its orbital and dipolar parts, and isn't given as a value. At Sb in Pd₂MnSb it was 15% too large (Phys. Rev. C 13, OSTI 7362589).", "The isomer shift is against CaSnO₃ or SnO₂, from the density at the nucleus by a straight line that is fitted to the measured shifts of 27 sites. How well it ranks similar crystals hasn't been tested.", "Spin–orbit coupling is left out, which can move the gradients at and beside Sn. In our tests it moved some heavy elements' by next to nothing, and Bi's in Bi₂Se₃ by over half.", "The gradients are those of the magnetic state, whose order, uneven filling of the orbitals or slight distortion can give a site a gradient or an asymmetry that the structure's symmetry forbids.", "The remaining notes are on the crystal's structure and ground state.", "In our tests on five chlorides and bromides, the gap in r²SCAN with a U was up to 1.5 eV too narrow. We have tested no fluoride, whose gap may be several eV too narrow.", "r²SCAN+U can choose the wrong magnetic order, or give one to a crystal that really has none."], "caution": "The crystal's structure or ground state is in some doubt; see the notes after the results.", "structure": {"cell": {"a": 5.462, "c": 10.104}, "sites": [["Zn", "2c", "1/3", "2/3", 0.25], ["Mn", "2d", "2/3", "1/3", 0.25], ["Sn", "2b", 0, 0, 0], ["F", "12i", 0.0118, 0.3645, 0.1401]], "relaxed_in": "r²SCAN+U (U = 1.7 eV on Mn)", "starting_structure": "a calculated one from the Alexandria database"}, "values": {"sites": {"Sn": {"isomer_shift_mm_per_s": 4.58, "quadrupole_splitting_mm_per_s": 0.06, "Vzz_1e21_V_per_m2": -0.69, "asymmetry": 0, "Vzz_axis": "along c", "contact_hyperfine_field_T": null}}}, "ground_state": {"method": "r²SCAN+U", "program": "dft", "energy_above_hull_meV_per_atom": 58, "magnetic_order": "ferromagnetic", "kind_of_order_is_decided_in_this_method": false}, "notes_on_the_results": {"notes": ["At Sn the calculation gives a contact hyperfine field of −1.6 T, counted as positive along the crystal's net spin moment.", "By Löwdin's projections, Sn's valence shell holds 1.95 s and 0.86 p electrons, of which the p orbital along the axis of Vzz holds 0.30 electrons, and the two across it 0.28 each on average. These counts move charge from anions to cations, so they compare only between sites with like neighbours, and to about 0.03 electron. In our tests an imbalance of under 0.2 electron followed the gradient poorly. In a few test crystals an s electron was worth about +3.6 mm/s of shift, and a p electron −0.4.", "The remaining notes are on the crystal's structure and ground state.", "The magnetic order is undecided, since the lowest states are too close to rank with confidence.", "The gap depends on the order: in r²SCAN+U and on the same k-points, another state, with opposed spins and no net moment, has a gap that is 0.27 eV wider."]}, "run_times": {"this_property": ["r²SCAN single point (18 atoms, 48 k-points, spin-polarised): 13 s on 4 vCPUs (AMD EPYC).", "r²SCAN single point (18 atoms, 196 k-points, spin-polarised): 10 s on 16 vCPUs (AMD EPYC).", "r²SCAN single point with electric field gradients (18 atoms, 196 k-points, spin-polarised): 14 s on 16 vCPUs (AMD EPYC).", "r²SCAN single point (18 atoms, 196 k-points, spin-polarised): 19 s on 16 vCPUs (AMD EPYC).", "Together these used 12 vCPU-minutes."]}}